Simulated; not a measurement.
{"formula": "Ni2ZnGe", "space_group": "Fm-3m", "property": "pair of antisites", "of": {"defect": "Ge and Zn on each other's sites", "charge": 0}, "method": {"name": "r²SCAN supercell, relaxed in a fixed cell", "program": "dft", "known_error": "It wasn't checked against measurement; in our tests larger cells changed it by up to 0.52 eV, and may change it by more where the two atoms aren't neighbours or leave their sites."}, "notes": ["Two nearby atoms of unlike elements, from among Ge, Ni and Zn, were exchanged in a supercell of 64 atoms that repeats every 9.9 Å, and all atoms were relaxed in the fixed cell."], "values": {"energy_to_exchange_two_nearby_atoms_eV": 0.18}, "structure": {"cell": {"a": 5.736}, "sites": [["Ni", "8c", 0.25, 0.25, 0.25], ["Zn", "4a", 0, 0, 0], ["Ge", "4b", 0.5, 0.5, 0.5]], "relaxed_in": "r²SCAN", "starting_structure": "a calculated one from the Materials Project"}, "ground_state": {"method": "r²SCAN", "program": "dft", "energy_above_hull_meV_per_atom": 49, "magnetic_order": "none"}, "notes_on_the_results": {"notes": ["The cheapest pair is Ge–Zn (2.87 Å), whose exchange takes 0.18 eV.", "The mean distance to the atoms that were nearest to each site goes from 2.48 to 2.55 Å with Zn on Ge's site (8 Ni) and from 2.48 to 2.41 Å with Ge on Zn's site (8 Ni).", "One Ge lies 5.7 Å away, about as far as the supercell reaches, yet its bond to one Zn, which is 4.1 Å from the defect, goes from 2.87 to 2.98 Å. So the distortion may be that of the defect and its copies together, and a lone one's may differ. A learned potential (PET-OMat) gave DFT its first guesses, and found no other low minimum by pushing the atoms around this pair, leaving aside any in which it goes back. Also relaxed: Ni–Zn (2.48 Å), 0.93 eV higher. That comparison is only on the relaxation's coarser k-points. A further pair was relaxed only with that potential, which puts Ge–Ni (2.48 Å) higher, though it can misrank them."]}, "run_times": {"this_property": ["The learned potential PET-OMat, relaxations of a supercell with an antisite pair (64 atoms, 3 defect positions): 23 s on 16 vCPUs (AMD EPYC).", "r²SCAN relaxation in a fixed cell, 3 runs (64 atoms, 3×3×3 k-mesh): from 91 s (7 steps) to 1.8 min (5 steps) on 16 vCPUs (Intel Xeon), summing to 5.1 min.", "r²SCAN single point, 5 runs (64 atoms): from 76 s (3×3×3 k-mesh, spin-polarised) to 2.5 min (6×6×6 k-mesh) on 16 vCPUs (Intel Xeon), summing to 9.4 min.", "r²SCAN single point, 2 runs (4 atoms): 4 s (432 k-points) and 7 s (3,456 k-points) on 4 vCPUs (Intel Xeon).", "Together these used 4.0 vCPU-hours.", "Its runs, timed or not, include those on the perfect crystal."]}}